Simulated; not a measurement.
{"material": "Er₅Ga₃ on AlN(000-1)", "family": "contacts to nitride semiconductors", "design": {"semiconductor": "AlN", "face": "(000-1)", "contact": "Er5Ga3"}, "name": "Er₅Ga₃ on AlN(000-1)", "semiconductor": "AlN", "semiconductor_face": "(000-1)", "contact": "Er5Ga3", "contact_structure": "relaxed from COD 1525047", "contact_space_group": "P6_3/mcm", "spin": "none, so any magnetic order is left out", "terminating_element": null, "segregated_element": null, "method": "Periodic cells of alternating semiconductor and contact, each with two interfaces and its own orientation of the contact, which takes the strain. The learned potential PET-MAD chose each cell's endings and arrangement. Our DFT code then relaxed all but the semiconductor's middle in r²SCAN (PAW, 480 eV). A barrier joins r²SCAN's Fermi level to the bulk's HSE06 band edges through the electrostatic potential in that middle, with spin–orbit coupling in the valence edge. It is the named face's, and the interface energy is the mean of that face's and the opposite one's. The interface energy is against the bulk semiconductor and the strained contact, whose strain energy is the learned potential's, at the chemical potentials given, which are in the middle of any range that is left free, and against the pure element for any added atoms. That with no reservoir has each cell at the potentials that favour it least, of those that the two crystals allow. A relaxation has settled once its forces are under 0.12 eV/Å and the next step promises under 0.03 eV, or once they are under 0.35 eV/Å and two steps have gained under 0.03 eV.", "check_against_measurements": {"summary": "This method failed its comparison with measurements on such contacts. Against published electron barriers of 13 contacts on GaN and AlN, it was 1.16 eV off (root mean square), though studies of n-type and p-type layers differ by more than that among themselves. Within one study, the difference between two contacts was 1.00 eV off, which is worse than the 0.42 eV of predicting none. AlGaN₂, BN, most compounds and interface energies are unchecked. That comparison came before the search was made to favour stoichiometric faces, and a rerun of most of its cases was still worse than predicting none. The calculated gaps of GaN and AlN are 3.15 and 5.61 eV, against a measured 3.43 (Liu et al., MRS Proceedings) and 6.02 (Physical Review B 82, 075208, 2010). So these values are this method's, and aren't known to be a real contact's.", "properties": {}}, "known_limit": "Where our DFT code holds a lanthanide's 4f shell in the core, it uses pslibrary's PAW files with an added f projector. That projector was set by agreement with VASP, so a repeat in VASP isn't wholly independent.", "notes": ["with one cell, the barrier is that of the arrangement found, and another search could give a different one", "on this polar face the barrier is rough, as the potential's slope in the semiconductor's middle is followed in a straight line to the face", "the 4f electrons of Er are held in the core, as for a trivalent atom", "every interface is clean and at 0 K; the search lets the outer 3 to 4 Å of each crystal mix, which for a reactive metal can take up most or all of the contact, as that may be only 11 Å thick", "the search is short and can miss the lowest arrangement, and the barriers have no image lowering or band bending", "the k-mesh is shifted to leave out the zone's centre, so states at a band's very edge aren't sampled; a negative barrier means that the Fermi level lies in the band, and its size is rough", "VASP supplied the band edges' small steps from the k-mesh to the true extrema, and the spin–orbit shift", "the learned potential was given Y in place of Er", "in choosing the cells, any more or less N than a stoichiometric face has was priced at whichever end of the semiconductor's range of chemical potentials favours it least", "the search could add or remove outer atoms, so the element that meets the contact needn't be the one that usually ends this face"], "caution": "Some of these results are doubtful; see the notes after them.", "electron_barrier_eV": 1.97, "hole_barrier_eV": 3.64, "hse06_band_gap_eV": 5.61, "interface_energy_J_per_m2": 0.9, "interface_energy_with_no_reservoir_J_per_m2": 1.25, "values_are": "means over the cells", "cells_without_a_result": 0, "barrier_standard_error_eV": 0.27, "barrier_standard_error_is": "from the 0.27 eV by which such a contact's cells usually scatter", "chemical_potentials_against_the_elements_eV": {"Al": -1.63, "N": -1.63, "Er": -0.46, "Ga": -0.77}, "cells": [{"contact_face": "(0001)", "contact_strains_percent": [-3.1, -3.1], "area_angstrom2": 58.5, "formula": "Al62Er27Ga15N63", "electron_barrier_eV": 1.97, "hole_barrier_eV": 3.64, "interface_energy_J_per_m2": 0.9, "rough_electron_barrier_at_the_opposite_face_eV": 2.73, "k_mesh": [4, 4, 1], "largest_force_eV_per_angstrom": 0.042, "relaxation_settled": true, "thickest_mixed_layer_angstrom": 0.0, "contact_atoms": 42, "contact_atoms_over_3.6_angstrom_from_the_semiconductors": 31, "structure_from_the_learned_potential": {"lattice_angstrom": [[6.212, 5.38, 0.0], [-7.765, 2.69, 0.0], [-4.099, -1.635, 40.576]], "species": ["Er", "Er", "Er", "Ga", "Ga", "Ga", "Er", "Al", "Al", "Al", "Al", "Al", "Al", "N", "N", "N", "N", "N", "N", "N", "Al", "Al", "Al", "Al", "Al", "Al", "Al", "N", "N", "N", "N", "N", "N", "N", "Al", "Al", "Al", "Al", "Al", "Al", "Al", "N", "N", "N", "N", "N", "N", "N", "Al", "Al", "Al", "Al", "Al", "Al", "Al", "N", "N", "N", "N", "N", "N", "N", "Al", "Al", "Al", "Al", "Al", "Al", "Al", "N", "N", "N", "N", "N", "N", "N", "Al", "Al", "Al", "Al", "Al", "Al", "Al", "N", "N", "N", "N", "N", "N", "N", "Al", "Al", "Al", "Al", "Al", "Al", "Al", "N", "N", "N", "N", "N", "N", "N", "Al", "Al", "Al", "Al", "Al", "Al", "Al", "N", "N", "N", "N", "N", "N", "N", "Al", "Al", "Al", "Al", "Al", "Al", "Al", "N", "N", "N", "N", "N", "N", "N", "Er", "Er", "Er", "Er", "Ga", "Ga", "Er", "Ga", "Er", "Er", "Er", "Ga", "Er", "Er", "Ga", "Er", "Ga", "Er", "Er", "Ga", "Er", "Ga", "Er", "Er", "Ga", "Er", "Er", "Ga", "Er", "Er", "Ga", "Er", "Ga", "Er", "Er"], "cartesian_positions_angstrom": [[1.161, 1.102, -13.084], [1.895, 6.522, -13.032], [-1.541, 5.902, -12.845], [4.678, 5.633, -12.644], [0.57, 3.969, -12.655], [-3.73, 3.931, -12.596], [-1.557, 2.698, -10.741], [6.148, 5.332, -10.311], [0.109, 5.34, -10.289], [-4.682, 2.782, -10.298], [1.558, 2.748, -10.246], [3.164, 5.345, -10.232], [-3.179, 5.341, -10.214], [-1.53, 6.2, -9.809], [1.612, 6.334, -9.77], [-6.286, 3.605, -9.766], [3.098, 3.59, -9.65], [-1.543, 0.775, -9.579], [0.106, 3.645, -9.572], [-3.219, 3.633, -9.563], [-1.545, 6.265, -7.78], [-6.227, 3.588, -7.773], [1.562, 6.292, -7.771], [3.101, 3.588, -7.726], [-1.551, 0.895, -7.726], [0.003, 3.585, -7.722], [-3.108, 3.582, -7.716], [0.008, 5.398, -7.198], [-1.542, 8.05, -7.195], [-3.093, 5.395, -7.18], [-4.681, 2.688, -7.186], [3.089, 5.383, -7.174], [1.56, 2.672, -7.169], [-1.551, 2.688, -7.154], [-4.668, 2.689, -5.268], [-3.1, 5.385, -5.263], [-1.552, 2.689, -5.255], [0.003, 5.387, -5.272], [0.005, -0.007, -5.272], [1.555, 2.683, -5.259], [3.101, 5.382, -5.261], [-6.216, 3.583, -4.684], [3.107, 3.586, -4.689], [-3.111, 3.587, -4.693], [-1.549, 6.274, -4.686], [-1.55, 0.891, -4.691], [0.003, 3.591, -4.692], [1.552, 6.278, -4.685], [-6.212, 3.586, -2.781], [3.106, 3.586, -2.781], [-3.106, 3.586, -2.781], [-1.553, 6.276, -2.781], [-1.553, 0.897, -2.781], [0.0, 3.586, -2.781], [1.553, 6.276, -2.781], [-4.659, 2.69, -2.193], [-3.106, 5.38, -2.193], [-1.553, 2.69, -2.193], [0.0, 5.38, -2.193], [0.0, 0.0, -2.193], [1.553, 2.69, -2.193], [3.106, 5.38, -2.193], [-4.659, 2.69, -0.294], [-3.106, 5.38, -0.294], [-1.553, 2.69, -0.294], [0.0, 5.38, -0.294], [0.0, 0.0, -0.294], [1.553, 2.69, -0.294], [3.106, 5.38, -0.294], [-6.212, 3.586, 0.294], [3.106, 3.586, 0.294], [-3.106, 3.586, 0.294], [-1.553, 6.276, 0.294], [-1.553, 0.897, 0.294], [0.0, 3.586, 0.294], [1.553, 6.276, 0.294], [-6.212, 3.586, 2.193], [3.106, 3.586, 2.193], [-3.106, 3.586, 2.193], [-1.553, 6.276, 2.193], [-1.553, 0.897, 2.193], [0.0, 3.586, 2.193], [1.553, 6.276, 2.193], [-4.659, 2.69, 2.781], [-3.106, 5.38, 2.781], [-1.553, 2.69, 2.781], [0.0, 5.38, 2.781], [0.0, 0.0, 2.781], [1.553, 2.69, 2.781], [3.106, 5.38, 2.781], [-4.659, 2.691, 4.672], [-3.102, 5.384, 4.674], [-1.556, 2.688, 4.674], [0.002, 5.377, 4.672], [0.002, 0.002, 4.666], [1.553, 2.689, 4.669], [3.108, 5.379, 4.667], [-6.215, 3.587, 5.289], [3.103, 3.588, 5.282], [-3.11, 3.59, 5.282], [-1.546, 6.285, 5.286], [-1.551, 0.89, 5.283], [0.0, 3.579, 5.284], [1.556, 6.274, 5.276], [1.551, 6.263, 7.152], [-3.119, 3.6, 7.164], [3.114, 3.591, 7.16], [-0.004, 3.568, 7.166], [-1.553, 0.893, 7.163], [-1.532, 6.295, 7.17], [-6.22, 3.589, 7.171], [-3.088, 5.409, 7.759], [-1.576, 2.68, 7.759], [-4.678, 2.674, 7.769], [0.01, 5.358, 7.768], [1.571, 2.687, 7.803], [3.108, 5.381, 7.793], [-0.002, 0.022, 7.837], [-4.656, 2.626, 9.625], [-3.001, 5.466, 9.624], [-1.653, 2.706, 9.624], [0.011, 5.277, 9.642], [1.549, 2.726, 9.673], [3.098, 5.393, 9.666], [-0.024, 0.021, 9.737], [-3.179, 3.66, 10.205], [-0.055, 3.492, 10.272], [-1.447, 6.294, 10.316], [1.533, 6.232, 10.36], [3.158, 3.603, 10.385], [-1.593, 0.925, 10.436], [-6.182, 3.591, 10.488], [-4.449, 4.47, 11.856], [-0.004, 6.802, 12.122], [-0.365, 2.176, 12.172], [3.35, 5.2, 12.568], [0.906, 4.117, 14.008], [-3.493, 2.54, 13.868], [-2.027, 4.988, 14.591], [-1.816, 7.827, 14.21], [-5.667, 4.377, 14.948], [0.945, 6.462, 15.766], [-1.292, 1.994, 15.787], [-6.512, 3.511, 17.578], [-2.576, 7.06, 17.315], [-3.67, 3.755, 17.921], [3.066, 6.261, 18.162], [1.774, 3.708, 17.789], [-0.988, 4.615, 17.447], [-0.696, 2.022, 19.322], [0.262, 6.533, 19.326], [0.663, 3.97, 21.018], [-2.137, 4.914, 21.139], [-3.418, 2.295, 20.573], [3.416, 4.837, 20.905], [-5.512, 4.254, 21.211], [-1.519, 7.773, 21.513], [0.801, 6.321, 22.756], [-1.205, 2.123, 22.766], [-6.61, 3.378, 24.041], [-2.61, 6.869, 24.313], [-3.77, 3.586, 24.625], [3.062, 6.078, 24.614], [1.731, 3.484, 24.422], [-1.049, 4.487, 24.53], [-0.903, 1.937, 26.26], [0.472, 6.514, 26.145]]}, "structure_relaxed_in_r2scan": {"lattice_angstrom": [[6.212, 5.38, 0.0], [-7.765, 2.69, 0.0], [-4.09, -1.629, 39.957]], "species": ["Er", "Er", "Er", "Ga", "Ga", "Ga", "Er", "Al", "Al", "Al", "Al", "Al", "Al", "N", "N", "N", "N", "N", "N", "N", "Al", "Al", "Al", "Al", "Al", "Al", "Al", "N", "N", "N", "N", "N", "N", "N", "Al", "Al", "Al", "Al", "Al", "Al", "Al", "N", "N", "N", "N", "N", "N", "N", "Al", "Al", "Al", "Al", "Al", "Al", "Al", "N", "N", "N", "N", "N", "N", "N", "Al", "Al", "Al", "Al", "Al", "Al", "Al", "N", "N", "N", "N", "N", "N", "N", "Al", "Al", "Al", "Al", "Al", "Al", "Al", "N", "N", "N", "N", "N", "N", "N", "Al", "Al", "Al", "Al", "Al", "Al", "Al", "N", "N", "N", "N", "N", "N", "N", "Al", "Al", "Al", "Al", "Al", "Al", "Al", "N", "N", "N", "N", "N", "N", "N", "Al", "Al", "Al", "Al", "Al", "Al", "Al", "N", "N", "N", "N", "N", "N", "N", "Er", "Er", "Er", "Er", "Ga", "Ga", "Er", "Ga", "Er", "Er", "Er", "Ga", "Er", "Er", "Ga", "Er", "Ga", "Er", "Er", "Ga", "Er", "Ga", "Er", "Er", "Ga", "Er", "Er", "Ga", "Er", "Er", "Ga", "Er", "Ga", "Er", "Er"], "cartesian_positions_angstrom": [[1.173, 1.036, -12.949], [1.853, 6.529, -12.928], [-1.52, 5.895, -12.837], [4.654, 5.61, -12.6], [0.576, 3.939, -12.643], [-3.736, 3.921, -12.524], [-1.548, 2.693, -10.693], [6.17, 5.305, -10.298], [0.103, 5.378, -10.3], [-4.705, 2.771, -10.284], [1.571, 2.76, -10.278], [3.169, 5.332, -10.265], [-3.19, 5.349, -10.244], [-1.543, 6.19, -9.758], [1.624, 6.328, -9.741], [-6.289, 3.617, -9.734], [3.099, 3.591, -9.635], [-1.536, 0.769, -9.594], [0.113, 3.662, -9.596], [-3.221, 3.634, -9.58], [-1.552, 6.257, -7.792], [-6.229, 3.596, -7.784], [1.569, 6.286, -7.786], [3.102, 3.588, -7.738], [-1.55, 0.89, -7.747], [0.006, 3.59, -7.751], [-3.112, 3.585, -7.738], [0.009, 5.397, -7.186], [-1.543, 8.049, -7.184], [-3.099, 5.39, -7.163], [-4.681, 2.689, -7.179], [3.095, 5.383, -7.159], [1.556, 2.679, -7.157], [-1.55, 2.689, -7.16], [-4.668, 2.689, -5.276], [-3.102, 5.383, -5.267], [-1.551, 2.689, -5.269], [0.003, 5.387, -5.28], [0.004, -0.008, -5.279], [1.553, 2.685, -5.265], [3.101, 5.382, -5.266], [-6.216, 3.584, -4.675], [3.106, 3.586, -4.677], [-3.11, 3.585, -4.682], [-1.55, 6.274, -4.676], [-1.55, 0.893, -4.681], [0.001, 3.592, -4.681], [1.552, 6.28, -4.675], [-6.212, 3.586, -2.781], [3.106, 3.586, -2.781], [-3.106, 3.586, -2.781], [-1.553, 6.276, -2.781], [-1.553, 0.897, -2.781], [0.0, 3.586, -2.781], [1.553, 6.276, -2.781], [-4.659, 2.69, -2.193], [-3.106, 5.38, -2.193], [-1.553, 2.69, -2.193], [0.0, 5.38, -2.193], [0.0, 0.0, -2.193], [1.553, 2.69, -2.193], [3.106, 5.38, -2.193], [-4.659, 2.69, -0.294], [-3.106, 5.38, -0.294], [-1.553, 2.69, -0.294], [0.0, 5.38, -0.294], [0.0, 0.0, -0.294], [1.553, 2.69, -0.294], [3.106, 5.38, -0.294], [-6.212, 3.586, 0.294], [3.106, 3.586, 0.294], [-3.106, 3.586, 0.294], [-1.553, 6.276, 0.294], [-1.553, 0.897, 0.294], [0.0, 3.586, 0.294], [1.553, 6.276, 0.294], [-6.212, 3.586, 2.193], [3.106, 3.586, 2.193], [-3.106, 3.586, 2.193], [-1.553, 6.276, 2.193], [-1.553, 0.897, 2.193], [0.0, 3.586, 2.193], [1.553, 6.276, 2.193], [-4.659, 2.69, 2.781], [-3.106, 5.38, 2.781], [-1.553, 2.69, 2.781], [0.0, 5.38, 2.781], [0.0, 0.0, 2.781], [1.553, 2.69, 2.781], [3.106, 5.38, 2.781], [-4.66, 2.691, 4.68], [-3.101, 5.385, 4.684], [-1.557, 2.688, 4.683], [0.002, 5.375, 4.682], [0.001, 0.002, 4.673], [1.554, 2.689, 4.677], [3.107, 5.377, 4.673], [-6.215, 3.587, 5.275], [3.104, 3.588, 5.272], [-3.111, 3.591, 5.271], [-1.544, 6.286, 5.274], [-1.553, 0.889, 5.272], [0.0, 3.577, 5.271], [1.558, 6.274, 5.265], [1.555, 6.26, 7.159], [-3.12, 3.6, 7.172], [3.113, 3.594, 7.169], [-0.003, 3.564, 7.17], [-1.554, 0.89, 7.169], [-1.529, 6.298, 7.176], [-6.22, 3.588, 7.171], [-3.087, 5.41, 7.731], [-1.578, 2.678, 7.73], [-4.679, 2.674, 7.741], [0.01, 5.356, 7.734], [1.573, 2.684, 7.775], [3.109, 5.381, 7.782], [0.0, 0.026, 7.81], [-4.662, 2.622, 9.619], [-2.999, 5.468, 9.615], [-1.651, 2.702, 9.614], [0.012, 5.276, 9.627], [1.552, 2.72, 9.671], [3.098, 5.388, 9.686], [-0.018, 0.023, 9.741], [-3.174, 3.656, 10.154], [-0.054, 3.49, 10.216], [-1.441, 6.294, 10.259], [1.524, 6.231, 10.309], [3.16, 3.594, 10.342], [-1.59, 0.931, 10.4], [-6.174, 3.59, 10.434], [-4.437, 4.463, 11.824], [-0.002, 6.758, 12.106], [-0.399, 2.215, 12.157], [3.369, 5.201, 12.648], [0.849, 4.171, 13.863], [-3.498, 2.576, 13.804], [-2.014, 4.975, 14.476], [-1.747, 7.86, 14.166], [-5.575, 4.526, 14.867], [0.947, 6.456, 15.682], [-1.246, 2.084, 15.715], [-6.592, 3.473, 17.307], [-2.671, 7.018, 17.131], [-3.727, 3.747, 17.712], [3.015, 6.28, 17.934], [1.712, 3.663, 17.851], [-1.002, 4.627, 17.359], [-0.751, 1.907, 19.136], [0.266, 6.622, 19.106], [0.608, 3.947, 20.779], [-2.146, 4.925, 20.698], [-3.438, 2.281, 20.368], [3.371, 4.824, 20.729], [-5.53, 4.272, 20.974], [-1.536, 7.771, 21.194], [0.761, 6.332, 22.417], [-1.195, 2.098, 22.454], [-6.627, 3.375, 23.834], [-2.618, 6.84, 23.925], [-3.741, 3.582, 24.175], [3.051, 6.099, 24.252], [1.737, 3.506, 24.033], [-1.007, 4.465, 24.171], [-0.939, 1.922, 25.887], [0.473, 6.499, 25.733]]}}], "notes_on_the_results": {"notes": ["the search could add or remove atoms at the chemical potentials given, as if from a reservoir, and the interface energy includes what that gained; had the two crystals been their only source, with pure elements left over, the same cells would give 1.25 J/m², or less if those elements reacted in turn", "the learned potential has this contact's own cell up to 4% from r²SCAN's, so its choice of cells, and the strain energy that the interface energy rests on, are less sure"]}, "run_times": ["structure search with the learned potential PET-MAD (167 atoms): 850 s on 16 vCPUs (AMD EPYC).", "r²SCAN relaxation in our DFT code (167 atoms): 716 s on 16 vCPUs (Intel Xeon).", "r²SCAN single point in our DFT code (167 atoms): 694 s on 16 vCPUs (AMD EPYC)."]}